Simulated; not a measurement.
{"formula": "SbPS4", "space_group": "P2_1/m", "property": "orbital make-up of the electronic states", "method": {"name": "r²SCAN+rVV10, with Löwdin's projections of the states", "program": "our DFT code", "known_error": "In our tests on 61 crystals, our DFT code and VASP agreed within 0.05 eV on a centre and 1 point on a share nine times in ten, but another choice of orbitals often changes a share by 10 to 60% of itself, and typically moves a centre by 0.1 eV, or by 0.3 for an early metal's d and 0.7 for a metal's p."}, "notes": ["Our DFT code projects the states on free atoms' orbitals, made orthogonal by Löwdin's method, and our own script averages over energy, so counts and shares are approximate.", "A shell's centre is the mean energy of the middle 80% of its filled states, over all its element's atoms, and its marks are the means around their 10% and 90% points. Its count includes its share of the bonds, so a formally empty shell has one too.", "Energies are from the valence-band top, and states are counted down to −17 eV. A shell may have gaps between its marks, so its centre is a mean and needn't be a level. Weight in a distant band can pull a mark far out, and the centre too.", "The shares of the highest filled and the lowest empty state are means over any states that are degenerate with them. Those within 0.3 eV can differ, since a flatter band nearby can outweigh that state.", "The rest of the states lies in shells that aren't named, such as most elements' outer s, or in no orbital, as between the atoms.", "These states are calculated without spin–orbit coupling, which would split Sb 5p.", "The remaining notes are on the crystal's structure and ground state.", "The gap in r²SCAN+rVV10 is typically 20 to 30% too narrow, by our tests."], "caution": "The crystal's structure or ground state is in some doubt; see the notes after the results.", "structure": {"cell": {"a": 5.763, "b": 8.346, "c": 6.222, "beta": 90.95}, "sites": [["Sb", "2e", 0.0928, 0.25, 0.1986], ["P", "2e", 0.8489, 0.25, 0.6599], ["S", "2e", 0.199, 0.25, 0.5934], ["S", "2e", 0.7021, 0.25, 0.3513], ["S", "4f", 0.2524, 0.5631, 0.158]], "relaxed_in": "r²SCAN+rVV10", "starting_structure": "a calculated one from the Open Quantum Materials Database"}, "values": {"filled_shells": {"Sb 5s": {"electrons_per_atom": 1.9, "centre_eV": -8.37, "lower_mark_eV": -12.7, "upper_mark_eV": -1.9}, "Sb 5p": {"electrons_per_atom": 2.3, "centre_eV": null, "lower_mark_eV": null, "upper_mark_eV": -1.7}, "P 3p": {"electrons_per_atom": 2.8, "centre_eV": null, "lower_mark_eV": null, "upper_mark_eV": -4.0}, "S 3p": {"electrons_per_atom": 4.5, "centre_eV": -2.81, "lower_mark_eV": -6.9, "upper_mark_eV": -0.7}}, "shares_within_0.3_eV_of_the_valence_band_top_percent": {"S 3p": 83, "Sb 5s": 7, "Sb 5p": 6, "P 3p": 1, "the rest": 3}, "shares_within_0.3_eV_of_the_conduction_band_bottom_percent": {"Sb 5p": 37, "S 3p": 35, "P 3p": 6, "Sb 5s": 3, "the rest": 19}, "shares_of_the_highest_filled_state_percent": {"S 3p": 83, "Sb 5s": 9, "Sb 5p": 6, "the rest": 2}, "shares_of_the_lowest_empty_state_percent": {"S 3p": 42, "Sb 5p": 33, "Sb 5s": 4, "P 3p": 3, "the rest": 18}}, "ground_state": {"method": "r²SCAN+rVV10", "program": "our DFT code", "energy_above_hull_meV_per_atom": 78, "magnetic_order": "none"}, "notes_on_the_results": {"notes": ["Part of Sb 5p lies far down, among the s bands, which pull its lower mark down to −11.6 eV, and can pull its centre too, which comes out at −4.37 eV, so neither is given as a value.", "Part of P 3p lies far down, among the s bands, which pull its lower mark down to −13.7 eV, and can pull its centre too, which comes out at −8.06 eV, so neither is given as a value.", "The remaining notes are on the crystal's structure and ground state.", "Started from a learned potential's guess instead, DFT relaxes the crystal into another form, with space group P2_1/m and 23.96 Å³ per atom, which is 34 meV per atom lower.", "The crystal lies 78 meV per atom above another structure of this formula, a measured one (COD 4101248) in space group P-1."]}, "run_times": {"this_property": ["Our DFT code, r²SCAN+rVV10 single point with density of states (12 atoms, 60 k-points, 630-point k-mesh for the density of states): 24 s on 16 vCPUs (AMD EPYC)."]}}